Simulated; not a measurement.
{"material": "amorphous Mg₄₀Al₃₉Si₂₁ oxide", "family": "silicate glasses and oxynitrides", "design": {"base": "Si", "second": "Al", "second_percent": 39, "third": "Mg", "third_percent": 40, "fourth": null, "fourth_percent": 0, "nitrogen": 0}, "nominal_atomic_percent": {"Al": 16.22, "Mg": 16.63, "O": 58.42, "Si": 8.73}, "method": "The learned potential PET-MAD-S 1.6 cooled 6 melts of about 99 atoms (starting temperature 3700 to 4300 K) at 81 to 95 K/ps, with its pressure corrected to DFT's, to 45% of their starting temperature, and then to 300 K in a few ps. r²SCAN+rVV10 then relaxed each glass's atoms and volume at 0 K. Springs kept the hot anions from pairing. So fast a quench leaves more disorder than a real glass has, and the composition may really crystallise or unmix. VASP then calculated the cells in r²SCAN+rVV10 at one k-point, without spin. A cell counts as relaxed if no force is over 0.15 eV/Å. A learned potential proposes how the ions follow a strain or a field, and directions in which it slides are pinned. That can leave one cell's modulus a fifth too high. The moduli are Voigt's averages, an upper bound. Neighbours are counted within 1.32 times the cation's usual distance to its three nearest anions, and their means are over the cations. The mean bond length averages each kind of bond's median. The formation energy is from the elements' crystals and molecules, whose runs had their own cutoff and k-meshes, with no correction. The electrons' responses are plain r²SCAN's. The spectrum is of independent electrons on a finer mesh, with the empty bands raised by HSE06's shift. Tauc's line is fitted where α is 30,000 to 200,000 per cm, and no gap is given where it ends well below the cells' lowest transitions. The index is at 633 nm, from ε∞ in a finite field, with that spectrum's dispersion.", "check_against_measurements": {"summary": "Against measurements on dense films and bulk glasses of oxides and oxynitrides, this method's mean error, and its root-mean-square error in a change, were: density 1% low and 5% (45 cases); Young's modulus 18% low and 21% (29 cases); index 1% high and 3% (34 cases); dielectric constant κ 3% low and 37% (76 cases); Tauc gap 13% low and 23% (31 cases, and 1 with no value). Over amorphous materials of all sorts, they were 1% high and 2% for 50 bond lengths, and 1% high and 13% for 53 coordination numbers. No formation energy or thermal conductivity was compared.", "properties": {"density": {"bar": "met", "least_change_taken_as_resolved": "12%"}, "Young's modulus": {"bar": "missed, with an error in a change of 21% (23% among films), against a bar of 11% and 64% for predicting no change", "least_change_taken_as_resolved": "26%"}, "refractive index": {"bar": "missed, with an error in a change of 4.1% among films, against a bar of 3.5% and 19% for predicting no change", "least_change_taken_as_resolved": "7%"}, "dielectric constant κ": {"bar": "missed, with an error in a change of 37% (45% among films), against a bar of 15% and 90% for predicting no change", "least_change_taken_as_resolved": "57%"}, "Tauc gap": {"bar": "missed, with an error in a change of 23%, against a bar of 9% and 39% for predicting no change", "least_change_taken_as_resolved": "26%"}, "mean bond length": {"bar": "missed, with an error in a change of 2.7% among films, against a bar of 2% and 22% for predicting no change", "least_change_taken_as_resolved": "4%"}, "mean coordination number": {"bar": "missed, with an error in a change of 13% (15% among films), against a bar of 10% and 69% for predicting no change", "least_change_taken_as_resolved": "17%"}}}, "density_g_per_cm3": {"mean": 2.894, "standard_error": 0.027, "cells": 6}, "youngs_modulus_gpa": {"mean": 119.052, "standard_error": 4.088, "cells": 6}, "refractive_index": {"mean": 1.629, "standard_error": 0.004, "cells": 4}, "static_dielectric_constant": {"mean": 7.696, "standard_error": 0.113, "cells": 4}, "tauc_gap_ev": {"mean": 5.317, "standard_error": 0.059, "cells": 4}, "mean_coordination": {"mean": 4.506, "standard_error": 0.036, "cells": 6}, "mean_bond_length_angstrom": {"mean": 1.863, "standard_error": 0.005, "cells": 6}, "formation_energy_ev_per_atom": {"mean": -3.069, "standard_error": 0.005, "cells": 6}, "reuss_lower_bound_on_youngs_modulus_gpa": 109.733, "neighbours": {"Al": {"O": {"number": 4.344, "median_distance_angstrom": 1.786}}, "Mg": {"O": {"number": 4.899, "median_distance_angstrom": 2.029}}, "O": {"Al": {"number": 1.202, "median_distance_angstrom": 1.786}, "Mg": {"number": 1.398, "median_distance_angstrom": 2.029}, "Si": {"number": 0.608, "median_distance_angstrom": 1.633}}, "Si": {"O": {"number": 4.058, "median_distance_angstrom": 1.633}}}, "spectrum": {"note": "Near and below the gap it includes the defect states that so fast a quench leaves.", "photon_energy_ev": [4.3, 4.8, 5.3, 5.8, 6.3, 6.8, 7.3, 7.8, 8.3], "epsilon_2": [0.0, 0.003, 0.013, 0.04, 0.152, 0.303, 0.492, 0.676, 0.853]}, "notes_on_the_results": {"remarks": ["HSE06's highest filled and lowest empty levels at Γ, which may be a defect's, lie 4.79, 5.17, 5.19, 5.28 eV apart in the cells. It puts the six levels on each side of the gap 1.14 eV further apart, on average, than r²SCAN does.", "Tauc's line is fitted to the cells' mean r²SCAN spectrum of independent electrons, raised by that much, where α is 30,000 to 200,000 cm⁻¹. α first reaches 10,000 cm⁻¹ at 5.90 eV and 100,000 cm⁻¹ at 7.35 eV.", "The cells' own indices are 1.638, 1.633, 1.625, 1.620, and those cells' mean density is 2.917 g/cm³."]}, "run_times": ["melt and quench on the learned potential PET-MAD-S 1.6 (with VASP's single points, to correct its pressure), 6 runs (96 to 101 atoms): 4,959 to 6,623 s each on 4 vCPUs (AMD EPYC).", "r²SCAN+rVV10 relaxation in VASP, 6 runs (96 to 101 atoms): 188 to 387 s each on 16 vCPUs (AMD EPYC, Intel Xeon).", "r²SCAN response to a field in VASP, 4 runs (98 to 101 atoms): 632 to 1,093 s each on 16 vCPUs (AMD EPYC).", "r²SCAN+rVV10 force constants in VASP, 4 runs (98 to 101 atoms): 436 to 719 s each on 16 vCPUs (AMD EPYC).", "r²SCAN+rVV10 elastic constants in VASP, 6 runs (96 to 101 atoms): 551 to 1,120 s each on 16 vCPUs (AMD EPYC, Intel Xeon).", "HSE06 levels in VASP, 4 runs (98 to 101 atoms): 81 to 141 s each on 16 vCPUs (AMD EPYC).", "r²SCAN optical spectrum in VASP, 4 runs (98 to 101 atoms): 276 to 647 s each on 16 vCPUs (AMD EPYC, Intel Xeon)."]}